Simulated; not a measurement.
{"formula": "Au6GaSb2", "space_group": "C2/m", "property": "plasma frequency and Fermi velocity", "method": {"name": "r²SCAN", "program": "The DFT code and BoltzTraP2 26.3.1", "known_error": "In our tests on 28 metals, its plasma frequencies missed the measured ones by 13% in the median and were mostly too high, most of all in the magnets Fe and FeSn, at 1.7 and 2.6 times the measured."}, "notes": ["BoltzTraP2 interpolated the bands from 2181 irreducible k-points. The sums over the Fermi surface are at 300 K, without spin–orbit coupling. The plasma frequency is Drude's, unscreened. All electrons are taken to have one mean free path λ, which isn't calculated. Correlations that make electrons heavier are left out."], "values": {"plasma_frequency_eV": 4.56, "rms_fermi_velocity_1e5_m_per_s": 7.22, "resistivity_times_mean_free_path_1e-16_ohm_m2": 18.3, "lowest_plasma_frequency_eV": 4.27, "highest_plasma_frequency_eV": 4.92, "resistivity_times_mean_free_path_along_best_axis_1e-16_ohm_m2": 16.3, "resistivity_times_mean_free_path_along_worst_axis_1e-16_ohm_m2": 20.2}, "structure": {"cell": {"a": 13.373, "b": 3.801, "c": 8.241, "beta": 110.16}, "sites": [["Au", "4i", 0.1721, 0, 0.9312], ["Au", "4i", 0.287, 0, 0.2978], ["Au", "4i", 0.4858, 0, 0.2269], ["Ga", "2a", 0, 0, 0], ["Sb", "4i", 0.1268, 0, 0.4267]], "relaxed_in": "r²SCAN", "starting_structure": "a calculated one from the Alexandria database"}, "ground_state": {"method": "r²SCAN", "program": "dft", "energy_above_hull_meV_per_atom": 88, "magnetic_order": "none"}, "notes_on_the_results": {"notes": ["The plasma frequency is 4.92 eV along b, 4.46 at 3° from a and 4.27 at 3° from the normal to the ab plane, with a root mean square of 4.56. On their own k-mesh, these sums have 0.33 states per eV and atom at the Fermi level.", "The resistivity times λ is 16.3 × 10⁻¹⁶ Ω m² along b, 18.8 at 14° from the normal to the bc plane and 20.2 at 14° from c, with a harmonic mean of 18.3."]}, "run_times": {"this_property": ["r²SCAN single point with band energies, 8 runs (9 atoms, 225 k-points): from 11 s (bands at 121 k-points) to 33 s (bands at 1,090 k-points) on 16 vCPUs (AMD EPYC), summing to 2.8 min.", "BoltzTraP2, band interpolation and Boltzmann transport, 4 runs (9 atoms, 5 bands): from 9 s (121 irreducible k-points) to 31 s (2,181 irreducible k-points) on 4 vCPUs (AMD EPYC), summing to 61 s.", "Together these used 49 vCPU-minutes."]}}